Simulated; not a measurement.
{"formula": "Pb2HoAl3O8", "space_group": "Pn-3m", "property": "vacancy", "of": {"defect": "O vacancy", "charge": 0}, "method": {"name": "r²SCAN supercell, relaxed in a fixed cell", "program": "our DFT code", "known_error": "In 25 pure metals the vacancy's energy was 0.3 eV from the measured one on average and up to 1.1 eV off, and O's in twelve oxides 0.8 eV and up to 1.9; no alloy or metallic compound was checked, and of magnetic compounds only two oxides, whose O vacancies were 0.3 and 0.9 eV too high."}, "notes": ["Only the neutral defect was calculated, though in a crystal with a gap a charged one may cost less.", "An element's sites are numbered in the order in which the structure lists them.", "The values leave out spin–orbit coupling.", "The remaining notes are on the crystal's structure and ground state.", "Ho is calculated as trivalent, with its 4f electrons held in the core, so their moment and levels are left out. Its PAW file is pslibrary's, regenerated with an added f projector that was set by agreement with VASP.", "The gap in r²SCAN is usually too narrow, but the 4f levels that are left out, above all Pr's and Tb's, can really lie inside a wide gap, and make the real one narrower still.", "With spin–orbit coupling a gap in r²SCAN is usually too narrow, so it needn't be nearer the real one than the gap without.", "The ground state's values with spin–orbit coupling are our DFT code's without it, plus the changes that VASP finds in r²SCAN, since our DFT code can't add it with our PAW files that hold 4f electrons in the core."], "caution": "The crystal's structure or ground state is in some doubt; see the notes after the results.", "values": {"formation_energy_with_its_atom_put_in_its_element_eV": null, "element_as": null, "change_of_net_moment_without_4f_moments_muB": null}, "structure": {"origin_choice": 2, "cell": {"a": 9.429}, "sites": [["Pb", "8e", 0.3841, 0.3841, 0.3841], ["Ho", "4b", 0, 0, 0], ["Al", "12f", 0.5, 0.25, 0.75], ["O", "8e", 0.1375, 0.1375, 0.1375], ["O", "24k", 0.0908, 0.0908, 0.7654]], "relaxed_in": "r²SCAN", "starting_structure": "a measured one from the Crystallography Open Database"}, "ground_state": {"method": "r²SCAN", "program": "our DFT code", "energy_above_hull_meV_per_atom": 43, "magnetic_order_without_4f_moments": "none"}, "notes_on_the_results": {"notes": ["Its energy isn't settled. Of the 78 atoms over 5.0 Å away, it moves 6 by more than the 0.5 Å that is allowed. The largest such move is O's 0.56 Å, so the supercell may be too small for it, or the crystal unstable. The crystal itself has a lower form, into which the defect lets it relax. With the atom put back, the supercell of 112 atoms relaxes to 3 meV per atom under the crystal, or 0.30 eV in all. There O has moved furthest, by 0.55 Å, and to within 0.1 Å the space group is R3m. In a supercell of 112 atoms that repeats every 13.3 Å, the calculation gave 4.23 eV for the vacancy on O1, against O₂ molecules. The vacancy is set against the supercell relaxed without it, which lies 0.30 eV under the undistorted crystal. A lone vacancy's energy in this crystal may be very different, so nothing here counts as a value. A learned potential (PET-OMat) finds the crystal itself ready to distort, as DFT does, so DFT started from the undistorted crystal. Other minima weren't looked for, and one may be lower.", "The remaining notes are on the crystal's structure and ground state.", "The ground state's band edges weren't searched for again with spin–orbit coupling, so its gap with that may be too wide."]}, "run_times": {"this_property": ["The learned potential PET-OMat, relaxations of a supercell with a vacancy (111 atoms, 2 defect positions): 5.2 min on 16 vCPUs (AMD EPYC).", "Our DFT code, r²SCAN relaxation in a fixed cell, 3 runs (4 k-points): from 15 s (112 atoms, 6 steps) to 54 s (111 atoms, 11 steps) on 16 vCPUs (AMD EPYC), summing to 1.8 min.", "Our DFT code, r²SCAN single point, 6 runs: from 15 s (112 atoms, 2×2×2 k-mesh) to 34 s (111 atoms, 4 k-points, spin-polarised) on 16 vCPUs (AMD EPYC), summing to 2.3 min.", "Our DFT code, r²SCAN single point, 2 runs (56 atoms): 14 s (2×2×2 k-mesh) and 19 s (16 k-points) on 4 vCPUs (AMD EPYC).", "Together these used 2.5 vCPU-hours.", "Its runs, timed or not, include those on the perfect crystal, but not any shared ones behind its element's energy."]}}